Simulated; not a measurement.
{"formula": "TiMo15", "space_group": "Cmmm", "property": "electric field gradients and quadrupole couplings", "method": {"name": "r²SCAN", "program": "dft", "known_error": "In our tests on 74 crystals, 83 quadrupole couplings of various elements lay typically 10% from the measured ones, and within 25% four times in five, though small ones can be far off."}, "notes": ["The gradients are for atoms at rest. Vzz is the tensor's principal value of largest size. A coupling is the size of eQVzz/h, for the isotope's tabulated quadrupole moment Q (Stone, IAEA, INDC(NDS)-0833, 2021). A site's number counts its element's sites in the structure's order."], "caution": "Some of these results are doubtful; see the notes after them.", "structure": {"cell": {"a": 6.297, "b": 8.909, "c": 8.909}, "sites": [["Ti", "2a", 0, 0, 0], ["Mo", "2b", 0.5, 0, 0], ["Mo", "2c", 0.5, 0, 0.5], ["Mo", "2d", 0, 0, 0.5], ["Mo", "4e", 0.25, 0.25, 0], ["Mo", "4f", 0.25, 0.25, 0.5], ["Mo", "8n", 0, 0.2488, 0.2493], ["Mo", "8o", 0.2506, 0, 0.2516]], "relaxed_in": "r²SCAN", "starting_structure": "a guess, made by putting other elements into another crystal's structure, and relaxing or resizing it with learned potentials"}, "values": {"sites": {"Ti": {"Vzz_1e21_V_per_m2": -0.34, "asymmetry": 0.2, "Vzz_axis": "along b", "isotope": "49Ti", "quadrupole_coupling_size_MHz": 2.0, "highest_NQR_line_MHz": 0.427}, "Mo1": {"Vzz_1e21_V_per_m2": -1.56, "asymmetry": 0.17, "isotope": "95Mo", "quadrupole_coupling_size_MHz": 0.832, "highest_NQR_line_MHz": 0.248}, "Mo2": {"Vzz_1e21_V_per_m2": null}, "Mo3": {"Vzz_1e21_V_per_m2": -0.19, "asymmetry": 0.14, "isotope": "95Mo", "quadrupole_coupling_size_MHz": 0.102, "highest_NQR_line_MHz": 0.03}, "Mo4": {"Vzz_1e21_V_per_m2": 2.08, "asymmetry": 0.31, "isotope": "95Mo", "quadrupole_coupling_size_MHz": 1.11, "highest_NQR_line_MHz": 0.326}, "Mo5": {"Vzz_1e21_V_per_m2": -0.42, "asymmetry": 0.9, "isotope": "95Mo", "quadrupole_coupling_size_MHz": 0.221, "highest_NQR_line_MHz": 0.059}, "Mo6": {"Vzz_1e21_V_per_m2": -0.65, "asymmetry": 0.26, "isotope": "95Mo", "quadrupole_coupling_size_MHz": 0.345, "highest_NQR_line_MHz": 0.102}, "Mo7": {"Vzz_1e21_V_per_m2": 1.29, "asymmetry": 0.01, "isotope": "95Mo", "quadrupole_coupling_size_MHz": 0.686, "highest_NQR_line_MHz": 0.206}}}, "ground_state": {"method": "r²SCAN", "program": "dft", "energy_above_hull_meV_per_atom": 0, "magnetic_order": "none"}, "notes_on_the_results": {"notes": ["In 10²¹ V/m², Vzz comes out as +0.52 (asymmetry 0.26) at Mo2. That isn't given as a value, since it changes much with the k-points.", "At Mo1, Mo3, Mo4, Mo5, Mo6 and Mo7, a coarser mesh of k-points may change the gradient by up to a quarter, or by 0.04 × 10²¹ V/m² where it is small.", "Where the asymmetry is near 1, Vzz's sign and axis say little."]}, "run_times": {"this_property": ["r²SCAN single point with electric field gradients, 2 runs (16 atoms): 16 s (360 k-points) and 26 s (800 k-points) on 16 vCPUs (AMD EPYC)."]}}